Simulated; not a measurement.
{"formula": "TiS2", "space_group": "P-3m1", "property": "relaxed structure and ground state", "method": {"name": "revPBE", "program": "dft", "in_general": "The crystal is relaxed with density functional theory in a plane-wave PAW code, using revPBE, a GGA functional, with spin. DFT starts from a learned potential's guess (PET-MAD or PET-OMat) where that lies near the starting structure, and from the starting structure too where the guess goes far. A few collinear magnetic orders are tried wherever a moment survives, and the relaxation keeps the starting symmetry unless such an order lowers it. All this is at 0 K, for perfectly ordered crystals, without zero-point energy, spin–orbit coupling, a Hubbard U or long-range dispersion forces."}, "caution": "Some of these results are doubtful; see the notes after them.", "values": {"volume_Å3_per_atom": 29.16, "density_g_per_cm3": 2.13, "formation_energy_eV_per_atom": -1.255, "band_gap_eV": 0.16, "least_direct_gap_eV": 0.47, "magnetic_order": "none"}, "structure": {"cell": {"a": 3.448, "c": 8.497}, "sites": [["Ti", "1a", 0, 0, 0], ["S", "2d", "1/3", "2/3", 0.1668]], "relaxed_in": "revPBE", "starting_structure": "a measured one from the Crystallography Open Database", "before_relaxation": {"space_group": "P-3m1", "cell": {"a": 3.412, "c": 5.695}, "sites": [["Ti", "1a", 0, 0, 0], ["S", "2d", "1/3", "2/3", 0.25]]}}, "measured": ["Measured at an unlisted temperature: a = 3.412 Å and c = 5.695 Å (Ehrlich, Zeitschrift für anorganische und allgemeine Chemie 260, 1, 1949; COD 1537865). The relaxed volume is 52.4% larger. In the measured cell, the relaxed fractional coordinates put the farthest atom 0.47 Å from its measured place."], "notes_on_the_results": {"notes": ["Relaxed TiS₂: space group P-3m1, 3 atoms in the primitive cell, 29.16 Å³ per atom, 2.13 g/cm³", "Neighbours: Ti has 6 S at 2.44 Å [TiS₆ octahedron]. S has 3 Ti at 2.44 Å. The shortest Ti–Ti distance is 3.45 Å.", "The strongest bonds, judged by their lengths, form layers, and the shortest contact between those is S–S at 6.00 Å.", "DFT ends in this structure from a learned potential's guess, which lay near the starting structure.", "Formation energy: −1.255 eV per atom, from hcp Ti (space group P6_3/mmc) and orthorhombic S₈ (space group Fddd).", "Magnetism: no moments. No lower state came from starting with parallel or opposed spins.", "Band gap (revPBE): 0.16 eV, indirect, from Γ to L. The least direct gap is 0.47 eV, at Γ."], "on_the_method": {"caveats": ["Its layers, chains or molecules are all but unbound in this functional, so its volume probably depends on where the relaxation stopped."]}}, "run_times": {"this_calculation": ["revPBE single point, 6 runs: from 2 s (3 atoms, 144 k-points, light settings) to 4 s (3 atoms, 144 k-points, spin-polarised, light settings) on 4 vCPUs (AMD EPYC), summing to 19 s.", "revPBE relaxation, 3 runs (3 atoms): from 4 s (243 k-points, 5 steps) to 12 s (726 k-points, 16 steps) on 4 vCPUs (AMD EPYC), summing to 20 s.", "revPBE single point with band energies, 2 runs (3 atoms, 243 k-points): 4 s (bands at 21 k-points) and 6 s (bands at 193 k-points) on 4 vCPUs (AMD EPYC).", "Together these used 3.3 vCPU-minutes."]}}